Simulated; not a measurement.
{"formula": "Y4ScRu5", "space_group": "P4/mmm", "property": "orbital make-up of the electronic states", "method": {"name": "r²SCAN, with Löwdin's projections of the states", "program": "our DFT code", "known_error": "In our tests on 61 crystals, our DFT code and VASP agreed within 0.05 eV on a centre and 1 point on a share nine times in ten, but another choice of orbitals often changes a share by 10 to 60% of itself, and typically moves a centre by 0.1 eV, or by 0.3 for an early metal's d and 0.7 for a metal's p."}, "notes": ["Our DFT code projects the states on free atoms' orbitals, made orthogonal by Löwdin's method, and our own script averages over energy, so counts and shares are approximate.", "A shell's centre is the mean energy of the middle 80% of its filled states, over all its element's atoms, and its marks are the means around their 10% and 90% points. Its count includes its share of the bonds, so a formally empty shell has one too.", "Energies are from the Fermi level, and states are counted down to −12 eV, or −17 for Y 4d and Sc 3d. A shell may have gaps between its marks, so its centre is a mean and needn't be a level. Weight in a distant band can pull a mark far out, and the centre too.", "Densities of states are of both spins, and are converged to about 5%, except beside narrow peaks and in dips. Those at the Fermi level are averaged over about 0.1 eV, so beside a steep edge they take in its tail.", "The rest of the states lies in shells that aren't named, such as most elements' outer s, or in no orbital, as between the atoms. Most metals' empty p shells aren't projected on, so their neighbours' counts and shares take in part of that weight.", "The d shells of Y and Sc are wide enough to take in part of the neighbours' states, so their weight in the filled states and at the Fermi level can be too high."], "structure": {"cell": {"a": 3.35, "c": 16.801}, "sites": [["Y", "2g", 0, 0, 0.1944], ["Y", "2g", 0, 0, 0.3981], ["Sc", "1a", 0, 0, 0], ["Ru", "1d", 0.5, 0.5, 0.5], ["Ru", "2h", 0.5, 0.5, 0.091], ["Ru", "2h", 0.5, 0.5, 0.2961]], "relaxed_in": "r²SCAN", "starting_structure": "a calculated one from the Alexandria database"}, "values": {"filled_shells": {"Y 4d": {"electrons_per_atom": 2.1, "centre_eV": -1.82, "lower_mark_eV": -3.0, "upper_mark_eV": -0.5}, "Sc 3d": {"electrons_per_atom": 1.7, "centre_eV": -1.66, "lower_mark_eV": -2.9, "upper_mark_eV": -0.4}, "Ru 4d": {"electrons_per_atom": 7.5, "centre_eV": -1.44, "lower_mark_eV": -2.7, "upper_mark_eV": -0.4}}, "states_at_the_fermi_level_per_eV_per_atom": 0.69, "mean_states_per_eV_per_atom_in_ranges_from_the_fermi_level": {"−1.5 to 0 eV": 1.72, "−0.3 to 0 eV": 1.13, "0 to 0.3 eV": 0.55, "0 to 1.5 eV": 0.35}, "shares_at_the_fermi_level_percent": {"Ru 4d": 53, "Y 4d": 22, "Sc 3d": 5, "the rest": 19}, "states_at_the_fermi_level_per_eV_per_atom_of_its_element": {"Y 4d": 0.38, "Sc 3d": 0.36, "Ru 4d": 0.73}}, "ground_state": {"method": "r²SCAN", "program": "our DFT code", "energy_above_hull_meV_per_atom": 46, "magnetic_order": "none"}, "notes_on_the_results": {"notes": ["Within 1.5 eV of the Fermi level the density of states, per eV and atom and averaged over about 0.1 eV, is highest (2.31) at the lower end of that range. Within 1.5 eV of the Fermi level it is lowest (0.19) at +1.10 eV."]}, "run_times": {"this_property": ["Our DFT code, r²SCAN single point with density of states (10 atoms, 363 k-points, 1,600-point k-mesh for the density of states): 21 s on 16 vCPUs (AMD EPYC)."]}}